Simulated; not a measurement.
{"title": "On LaCl₃(10-10), one La atom takes 1 acac in exchange for the surface's halide", "sort": "ligand exchange", "process": "A model of a step in thermal atomic layer etching. Materials and reagents are varied systematically, so this pair needn't be a known or workable etch.", "surface": "LaCl₃(10-10). The reacting atom is one of the top La atoms, chosen for its low coordination. It starts with 8 Cl as neighbours, of which no Cl is terminal.", "notation": "Each energy is that of its equation's right side less the left, so it's negative where energy is released. What isn't in square brackets is a gas. acac is acetylacetonate.", "series": [{"series": "On chlorides, heavier halides and chlorinated surfaces, a metal atom takes 1 acac in exchange for the surface's halide", "what_changes": "the surface", "here": "LaCl₃(10-10)"}, {"series": "On LaCl₃(10-10), one La atom takes 1 of an anionic ligand in exchange for the surface's halide", "what_changes": "the ligand", "here": "acac"}, {"series": "On LaCl₃(10-10), one La atom takes one acac after another", "what_changes": "their number", "here": 1}], "method": {"slab": "The slab was cut from the crystal, at r²SCAN+rVV10's lattice, as a stoichiometric and nonpolar one whose ending the learned potential PET-MAD chose. Both its sides were relaxed in r²SCAN+rVV10 before its lowest atoms were held. For this record DFT relaxed all but the 24 held atoms of the slab's 96 (La₂₄Cl₇₂), in a periodic cell of 14.92 by 15.09 Å at 60° (1.96 nm²) that is 32.5 Å high.", "dft": "Plane-wave PAW DFT in our DFT code, with a cutoff of 570 eV (around which the plane waves fade out), the Γ point alone, Gaussian smearing of 0.02 eV and a dipole correction. Each gas is one molecule in a box, at the same cutoff. Structures were converged on r²SCAN+rVV10's own forces, to 0.03 eV/Å unless a doubt says otherwise, by our optimiser, in which a learned potential only chooses the next point. Each energy is then a single point with a search for lower electronic states, magnetic ones included. The values in HSE06-D3(BJ), rev-vdW-DF2, RPBE and ωB97M-V are such single points on r²SCAN+rVV10's structures, and not those methods' own minima or saddles. RPBE has no dispersion term, so can put a state that dispersion binds, as it does a large adsorbed molecule, far too high.", "search": "Each changed surface was searched with the potential PET-MAD-S 1.6, learned from r²SCAN without spin, with D3(BJ) added, in 144 to 480 relaxations from random starts, short hot dynamics, ligands placed anew and hops of anions. Only forms in which every ligand is whole and bonded to the reacting atom, and no other metal atom has moved by over 1.6 Å, were counted. Those counts include a deeper search, from new starts and with more moves of anions, for the surface without its La atom and 3 Cl. The vacancy was also searched without the limit on moves, which gained 0.1 eV at most. Molecules' shapes and spins were searched with the learned potential OrbMol-v2. DFT relaxed the lowest one or few of each, and its own lowest is given. A lower form may exist.", "crystal": "The bulk crystal is LaCl₃ in the space group P6_3/m, relaxed in r²SCAN+rVV10, with a 4×4×5 mesh of k-points."}, "known_errors": ["This sort missed our check against the temperatures at which chlorosilanes and TiCl₄ begin to etch fluoride powders, which tests only an order. Over 17 cases, the energy of an atom's whole removal from one flat face in r²SCAN+rVV10 put 28 of 38 like pairs (74%) in the measured order, where the mark was 75% and chance gives 50%. Those cases rest on seven slabs, and no other ligand or sort of surface was tested.", "A search with twice the effort and another seed led DFT to a form of one of the changed surfaces over 0.1 eV lower in 11 of 46 repeated cases (by up to 1.33 eV). Those repeats were made without any deeper search. On halides, slabs with 1.5 to 2.1 times the atoms changed 12 cases' energies by 0.076 eV on average (2.1% of their mean size), and by at most 0.22. VASP, on the same structures and where it found the same total moments, changed 26 cases' energies by 0.035 eV on average (1.3% of their mean size), and by at most 0.18. A finer k-mesh changed 24 cases' energies by 0.007 eV on average (0.2% of their mean size), and by at most 0.08.", "With two or more ligands on the atom, one search alone can miss a far lower form. ", "Molecules and crystals passed our check of the changes between like cases, against measured or tabulated enthalpies, which include the vibrations that these energies lack. r²SCAN+rVV10's mean errors, with their shares of the enthalpies' mean size, were 0.17 eV (5%) for 19 sublimations of halides, 0.10 eV (9%) for 13 gaseous dimers and adducts, 0.31 eV (33%) for 9 gas reactions that each exchange two to four F for Cl (half of it from InF₃ alone) and 0.33 eV (35%) for 4 reactions that form gaseous acetylacetonates. In the first two groups its values mostly lie above the enthalpies. On r²SCAN+rVV10's structures the four shares were 4, 8, 50 and 52% in HSE06-D3(BJ); 11, 10, 39 and 46% in rev-vdW-DF2; 43, 42, 41 and 53% in RPBE; 4, 5, 35 and 24% in ωB97M-V.", "Energies are electronic ones, extrapolated to no smearing, with no zero-point, thermal or entropy terms and no spin–orbit coupling. They hold for this slab and coverage, and the slab's size wasn't varied for this case.", "These are differences between minima. No barrier was calculated, nor any decomposition of the ligands, and each gas is the one written molecule, though some would condense or form larger ones."], "values": [{"quantity": "energy to take up the last ligand from its acid", "definition": "[the starting surface] + Hacac → [the surface with 1 acac on its La atom and 1 Cl fewer] + HCl", "eV": {"r²SCAN+rVV10": -0.24, "HSE06-D3(BJ)": -0.27, "rev-vdW-DF2": -0.22, "RPBE": 0.28, "ωB97M-V": -0.31}, "agreement": "The 4 methods with dispersion agree on the sign, and span 0.09 eV, or 38% of r²SCAN+rVV10's value. RPBE, without dispersion, has the opposite sign to r²SCAN+rVV10."}, {"quantity": "energy for the atom to leave with its ligands", "definition": "[the surface with 1 acac on its La atom and 1 Cl fewer] → [the surface without its La atom and 3 Cl] + LaCl₂(acac)", "eV": {"r²SCAN+rVV10": 4.57, "HSE06-D3(BJ)": 4.75, "rev-vdW-DF2": 4.13, "RPBE": 1.47, "ωB97M-V": 5.01}, "agreement": "The 4 methods with dispersion agree on the sign, and span 0.88 eV, or 19% of r²SCAN+rVV10's value. RPBE, without dispersion, has the same sign as r²SCAN+rVV10."}, {"quantity": "energy for the atom to leave as its plain halide", "definition": "[the starting surface] → [the surface without its La atom and 3 Cl] + LaCl₃", "eV": {"r²SCAN+rVV10": 4.93, "HSE06-D3(BJ)": 5.1, "rev-vdW-DF2": 4.51, "RPBE": 2.21, "ωB97M-V": 5.44}, "agreement": "The 4 methods with dispersion agree on the sign, and span 0.93 eV, or 19% of r²SCAN+rVV10's value. RPBE, without dispersion, has the same sign as r²SCAN+rVV10."}, {"quantity": "energy of the whole removal from this site", "definition": "[the starting surface] + Hacac → [the surface without its La atom and 3 Cl] + LaCl₂(acac) + HCl", "eV": {"r²SCAN+rVV10": 4.32, "HSE06-D3(BJ)": 4.48, "rev-vdW-DF2": 3.9, "RPBE": 1.75, "ωB97M-V": 4.7}, "agreement": "The 4 methods with dispersion agree on the sign, and span 0.80 eV, or 19% of r²SCAN+rVV10's value. RPBE, without dispersion, has the same sign as r²SCAN+rVV10."}, {"quantity": "energy of the whole removal from the bulk crystal", "definition": "[one La atom's share of the bulk crystal] + Hacac → LaCl₂(acac) + HCl", "eV": {"r²SCAN+rVV10": 2.88, "HSE06-D3(BJ)": 3.03, "rev-vdW-DF2": 2.58, "RPBE": 1.04, "ωB97M-V": 3.06}, "agreement": "The 4 methods with dispersion agree on the sign, and span 0.48 eV, or 17% of r²SCAN+rVV10's value. RPBE, without dispersion, has the same sign as r²SCAN+rVV10."}], "states": {"about": "All of these are r²SCAN+rVV10's, unless a key names another method. An atom's number is its place in the cell, and a bonded neighbour is any atom within about 1.3 times the sum of the covalent radii. A slab's gap and edges are those of the whole thin slab at its k-points, surface states and underside included, so they aren't the material's own. Where a molecule has no bound empty level, its LUMO is a state of its box. The dipole is the whole cell's, and is positive where its positive end is on top. Numbers differ from state to state. Positions are those of the reacting atom, its ligands and their bonded neighbours, or of the atoms around a vacancy, with the vacuum along +z.", "each": [{"state": "the starting surface", "formula": "La₂₄Cl₇₂", "bonded_neighbours_Å": {"La22": "8 Cl at 2.87 to 3.00"}, "bonds_that_tie_it_to_the_surface_Å": {"La22": [2.87, 2.87, 2.89, 2.93, 2.95, 2.95, 3.0, 3.0]}, "bader_charges_e": {"La22": 2.14}, "gap_eV": {"r²SCAN+rVV10": 4.34, "HSE06-D3(BJ)": 5.71}, "band_edges_from_the_vacuum_eV": {"r²SCAN+rVV10": {"highest_filled": -8.01, "lowest_empty": -3.68}, "HSE06-D3(BJ)": {"highest_filled": -8.57, "lowest_empty": -2.87}}, "dipole_e_Å": -0.01, "positions_Å": "La22 11.19 1.09 16.20; Cl56 10.42 -1.09 14.37; Cl57 13.23 -1.09 16.48; Cl65 12.98 1.09 13.88; Cl75 10.42 3.28 14.37; Cl76 13.23 3.28 16.48; Cl77 8.31 1.09 15.90; Cl85 10.32 -1.09 17.85; Cl89 10.31 3.28 17.85"}, {"state": "the surface with 1 acac on its La atom and 1 Cl fewer", "formula": "La₂₄C₅H₇O₂Cl₇₁", "other_starts_relaxed_by_dft_lie_higher_by_eV": [0.0, 0.01, 0.26], "bonded_neighbours_Å": {"La22": "O96 2.27, Cl77 2.92, Cl85 2.95, Cl56 2.96, Cl57 2.96, Cl75 2.98, Cl65 3.00, Cl76 3.01"}, "bonds_that_tie_it_to_the_surface_Å": {"La22": [2.92, 2.95, 2.96, 2.96, 2.98, 3.0, 3.01]}, "ligands'_bonds_to_metal_atoms_Å": ["acac: O96–La22 2.27, O102–La20 2.27"], "rise_from_its_starting_place_Å": 0.12, "bader_charges_e": {"La22": 2.17, "O96": -1.26, "O102": -1.26, "sum over the ligands": -0.64}, "gap_eV": {"r²SCAN+rVV10": 3.51, "HSE06-D3(BJ)": 4.35}, "band_edges_from_the_vacuum_eV": {"r²SCAN+rVV10": {"highest_filled": -6.68, "lowest_empty": -3.17}, "HSE06-D3(BJ)": {"highest_filled": -7.1, "lowest_empty": -2.75}}, "dipole_e_Å": 0.62, "positions_Å": "La20 11.17 5.61 16.33; La22 11.17 0.94 16.33; Cl56 10.41 -1.14 14.37; Cl57 13.23 -1.17 16.46; Cl65 12.94 1.10 13.91; Cl75 10.35 3.28 14.66; Cl76 13.06 3.27 16.62; Cl77 8.28 1.02 15.94; Cl85 10.35 -1.42 17.89; O96 10.33 1.87 18.23; C97 9.44 2.04 19.12; C98 8.79 0.83 19.71; C99 9.04 3.29 19.58; C100 9.50 4.54 19.17; C101 8.93 5.76 19.82; O102 10.38 4.70 18.26; H103 9.55 0.16 20.12; H104 8.29 0.27 18.91; H105 8.07 1.09 20.48; H106 8.28 3.30 20.35; H107 8.25 5.51 20.63; H108 8.40 6.35 19.07; H109 9.74 6.39 20.19"}, {"state": "Hacac", "formula": "C₅H₈O₂", "bonded_neighbours_Å": {"H1": "O8 1.03"}, "bader_charges_e": {"H1": 0.65, "O8": -1.2}}, {"state": "HCl", "formula": "HCl", "bonded_neighbours_Å": {"H1": "Cl2 1.28"}, "bader_charges_e": {"H1": 0.29, "Cl2": -0.29}}, {"state": "the surface without its La atom and 3 Cl", "formula": "La₂₃Cl₆₉", "other_starts_relaxed_by_dft_lie_higher_by_eV": [0.01, 0.19, 0.56], "bonded_neighbours_Å": {"Cl55": "La13 2.77, La14 2.88", "Cl73": "La21 2.77, La20 2.88", "Cl63": "La17 2.80, La16 2.80", "Cl85": "La20 2.76, La16 2.98", "Cl81": "La14 2.76, La17 2.98", "La14": "Cl81 2.76, Cl54 2.85, Cl55 2.88, Cl59 2.89, Cl82 2.90, Cl56 2.90, Cl76 2.94", "La20": "Cl85 2.76, Cl61 2.85, Cl73 2.88, Cl84 2.89, Cl68 2.89, Cl70 2.90, Cl69 2.93", "La16": "9 Cl at 2.80 to 3.09"}, "gap_eV": {"r²SCAN+rVV10": 4.16, "HSE06-D3(BJ)": 5.48}, "dipole_e_Å": 0.16, "positions_Å": "La14 18.58 9.74 15.98; La16 22.20 16.32 14.21; La20 18.58 18.67 15.98; Cl55 17.50 12.23 15.02; Cl63 20.38 14.20 14.05; Cl73 17.50 16.18 15.02; Cl81 20.50 11.62 16.61; Cl85 20.50 16.79 16.61"}, {"state": "LaCl₂(acac)", "formula": "LaC₅H₇O₂Cl₂", "bonded_neighbours_Å": {"La1": "O4 2.32, O10 2.32, Cl2 2.62, Cl3 2.62"}, "bader_charges_e": {"La1": 2.15, "Cl2": -0.73, "Cl3": -0.73, "O4": -1.26, "O10": -1.26}, "homo_lumo_gap_eV": {"r²SCAN+rVV10": 3.59, "HSE06-D3(BJ)": 4.42}, "positions_Å": "La1 10.38 11.86 8.65; Cl2 11.21 13.47 10.55; Cl3 10.17 12.65 6.16; O4 11.25 9.72 8.84; C5 10.81 8.56 9.16; C6 11.81 7.45 9.14; C7 9.48 8.30 9.53; C8 8.46 9.26 9.59; C9 7.08 8.86 9.99; O10 8.63 10.50 9.31; H11 11.37 6.49 9.42; H12 12.62 7.69 9.82; H13 12.24 7.38 8.14; H14 9.22 7.29 9.78; H15 6.99 7.79 10.20; H16 6.38 9.13 9.20; H17 6.79 9.43 10.87"}, {"state": "LaCl₃", "formula": "LaCl₃", "bonded_neighbours_Å": {"La1": "Cl3 2.58, Cl4 2.58, Cl2 2.58"}, "bader_charges_e": {"La1": 2.07, "Cl4": -0.69}}]}, "run_times": ["r²SCAN+rVV10 relaxation in our DFT code, with the learned potential PET-MAD choosing the steps, 13 runs (92 to 109 atoms): 38 to 347 s each on 16 vCPUs (AMD EPYC, Intel Xeon).", "r²SCAN+rVV10 single point in our DFT code, with a search for lower electronic states, 13 runs (92 to 109 atoms): 76 to 542 s each on 16 vCPUs (AMD EPYC, Intel Xeon).", "search for low forms with the learned potential PET-MAD and D3(BJ), 5 runs (92 to 109 atoms): 737 to 2,035 s each on 16 vCPUs (AMD EPYC, Intel Xeon).", "search for low forms with the learned potential PET-MAD and D3(BJ) (96 atoms): 1,406 s on 32 vCPUs (AMD EPYC).", "rev-vdW-DF2 single point in our DFT code, with a search for lower electronic states, 4 runs (92 to 109 atoms): 58 to 126 s each on 16 vCPUs (AMD EPYC, Intel Xeon).", "RPBE single point in our DFT code, with a search for lower electronic states, 4 runs (92 to 109 atoms): 40 to 129 s each on 16 vCPUs (AMD EPYC).", "HSE06-D3(BJ) single point in our DFT code, with a search for lower electronic states, 3 runs (92 to 96 atoms): 18 to 22 s each on one H200.", "ωB97M-V single point in our DFT code, with a search for lower electronic states, 2 runs (96 to 109 atoms): 46 to 62 s each on one H100.", "HSE06-D3(BJ) single point in our DFT code, with a search for lower electronic states (109 atoms): 24 s on one H100.", "search for a molecule's low forms with the learned potential OrbMol-v2, 4 runs (2 to 17 atoms): 9 to 105 s each on 8 vCPUs (AMD EPYC).", "r²SCAN+rVV10 relaxation of a molecule in our DFT code, with the learned potential OrbMol-v2 choosing the steps, 4 runs (2 to 17 atoms): 13 to 57 s each on 16 vCPUs (AMD EPYC, Intel Xeon).", "r²SCAN+rVV10 single point of a molecule in our DFT code, with a search for lower electronic states, 3 runs (2 to 15 atoms): 37 to 48 s each on 8 vCPUs (AMD EPYC).", "rev-vdW-DF2 single point of a molecule in our DFT code, with a search for lower electronic states, 3 runs (2 to 15 atoms): 21 to 30 s each on 8 vCPUs (AMD EPYC).", "RPBE single point of a molecule in our DFT code, with a search for lower electronic states, 3 runs (2 to 15 atoms): 9 to 18 s each on 8 vCPUs (AMD EPYC).", "HSE06-D3(BJ) single point of a molecule in our DFT code, with a search for lower electronic states (15 atoms): 13 s on one H200.", "ωB97M-V single point of a molecule in our DFT code, with a search for lower electronic states (15 atoms): 21 s on one H200.", "HSE06-D3(BJ) single point of a molecule in our DFT code, with a search for lower electronic states, 2 runs (2 to 4 atoms): 17 to 31 s each on 8 vCPUs (AMD EPYC).", "ωB97M-V single point of a molecule in our DFT code, with a search for lower electronic states, 2 runs (2 to 4 atoms): 60 to 78 s each on 8 vCPUs (AMD EPYC).", "ωB97M-V single point in our DFT code, with a search for lower electronic states, 2 runs (92 atoms): 45 to 48 s each on one H200.", "r²SCAN+rVV10 single point of a molecule in our DFT code, with a search for lower electronic states (17 atoms): 67 s on 16 vCPUs (Intel Xeon).", "rev-vdW-DF2 single point of a molecule in our DFT code, with a search for lower electronic states (17 atoms): 74 s on 16 vCPUs (Intel Xeon 6975P-C).", "RPBE single point of a molecule in our DFT code, with a search for lower electronic states (17 atoms): 49 s on 16 vCPUs (Intel Xeon).", "HSE06-D3(BJ) single point of a molecule in our DFT code, with a search for lower electronic states (17 atoms): 174 s on 16 vCPUs (Intel Xeon).", "ωB97M-V single point of a molecule in our DFT code, with a search for lower electronic states (17 atoms): 401 s on 16 vCPUs (Intel Xeon).", "r²SCAN+rVV10 single point of the bulk crystal in our DFT code, with a search for lower electronic states (8 atoms): 7 s on 16 vCPUs (AMD EPYC).", "rev-vdW-DF2 single point of the bulk crystal in our DFT code, with a search for lower electronic states (8 atoms): 5 s on 16 vCPUs (AMD EPYC).", "RPBE single point of the bulk crystal in our DFT code, with a search for lower electronic states (8 atoms): 5 s on 16 vCPUs (AMD EPYC).", "HSE06-D3(BJ) single point of the bulk crystal in our DFT code, with a search for lower electronic states (8 atoms): 97 s on 16 vCPUs (AMD EPYC).", "ωB97M-V single point of the bulk crystal in our DFT code, with a search for lower electronic states (8 atoms): 18 s on one H200."]}